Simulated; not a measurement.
{"subject": "Diffusion of one Co adatom on one layer of pseudomorphic Cu on Ru(0001)", "series": ["Adatoms on one layer of pseudomorphic Cu on Ru(0001), in which the adatom changes", "Co adatoms on Ru(0001), with a pseudomorphic cap beneath them, in which the cap changes"], "substrate": "The cell has Cu₁₆Ru₄₈ and one adatom, in 10.79 × 10.79 Å at 60°, and is 21.9 Å high. It was cut from the hcp crystal (a = 2.697 Å in r²SCAN+rVV10, and r²SCAN+rVV10's c/a of 1.577), with close-packed rows along x, and its lowest 32 atoms are held. The added element's arrangement is a chosen model, begun on the sites that continue the metal's own stacking, and wasn't compared with others, such as mixed, clustered or misfitted ones. The clean slab was relaxed in each semilocal method, also from one random shake, which found nothing lower by over 0.02 eV. No other reconstruction was tried, whatever the real face does.", "method": {"r²SCAN+rVV10": "Plane-wave PAW in the DFT code, with a cutoff of 510 eV (the middle of a smooth one), 3 × 3 k-points centred on Γ, Gaussian smearing of 0.15 eV extrapolated to zero, and a dipole correction. Spin is collinear, with a free moment. Each site and saddle is converged to 0.03 eV/Å on DFT's own forces, and each saddle's DFT curvature along its path is negative or nearly zero, unless a doubt says otherwise. Forces had an SCF tolerance of 1e-6 eV an atom, which is looser than the default. Each energy had the default, and the program's search for lower electronic states.", "PBEsol": "Converged in the same way at its own lattice constant (-0.2%), with a cutoff of 420 eV. r²SCAN+rVV10's points didn't give its barriers, so it had a search of its own, from those paths.", "RPBE": "Converged in the same way at its own lattice constant (+1.4%), with a cutoff of 420 eV. Its points began at r²SCAN+rVV10's, and it had no search of its own for other sites or paths.", "search": "The learned potential PET-OMat-S v1.0.0, corrected to this case's 28 r²SCAN+rVV10 points, proposed the structures. From 6 unlike places it found 2 sites and traced 1 path between sites, and 4 exchanges with one surface atom, of which DFT followed the lowest if it came within about 0.6 eV of the hops. Every energy here is DFT's, but which sites a saddle joins, and the stability of each point in other directions, rest on that corrected potential.", "left_out": "The energies have no zero-point or thermal part, and no spin–orbit coupling. The cell is neutral, and the surface has no defects but those named."}, "known_errors": ["No measurement on a strained, capped, alloyed or partly covered metal was compared. Against 87 measured barriers on flat faces, mostly of metals, r²SCAN+rVV10's median error is 26% (0.08 eV), more often too high than too low, which misses our mark of 20%. Between cases that share an adatom or a substrate and differ by over 0.1 eV, it has the right order in 169 of 186 pairs, with a mean error of 47% of the mean difference. The measurements have errors too, and those of different laboratories sometimes differ severalfold. On the 67 that all three have, the median errors are 25% in r²SCAN+rVV10, 26% in PBEsol and 19% in RPBE.", "Against 26 measured adsorption energies of metal atoms, nearly all on metals, r²SCAN+rVV10's median error is 26% (0.53 eV; always guessing the measured median gives 15%), and it binds too strongly in 21. That misses our mark of 10%.", "A harder search from other starts, begun on another potential, was made for 24 random cases of this sort. It changed none of 31 barriers by over 0.03 eV, and 2 more had a value in only one of the searches. Rearranged structures are only met by chance, and it met one over 0.1 eV below the usual search's lowest in 1 of those cases. In one its lowest site was 1.6 eV (20%) higher.", "In 15 random cases on flat metals, two more layers with a finer k-mesh and more vacuum changed barriers by a mean of 0.01 eV (2% of their mean size) and at most 0.03 eV, and adsorption energies by a mean of 0.04 eV (1% or less of their mean size) and at most 0.14 eV. In 1 case the larger cell gave no barrier. In one more the two cells' lowest sites were unlike structures, 2.8 eV apart.", "In 11 random cases on flat metals, a wider cell changed barriers by a mean of 0.01 eV (3% of their mean size) and at most 0.07 eV, and adsorption energies by a mean of 0.04 eV (1% of their mean size) and at most 0.11 eV. In one more the two cells' lowest sites were unlike structures, 1.1 eV apart."], "meanings": "An adsorption energy is from the clean slab and the free atom, and is negative where the atom binds. A barrier for hopping is the highest saddle on the lowest route that was found from the adatom's lowest site to a copy of it, less that site's energy. A structure counts as rearranged, and not as a site, if an atom of the slab has left its place, or if the adatom lies over 2 Å below where it would touch the slab from above (by covalent radii). In an exchange the adatom takes a surface atom's place, and that atom becomes the adatom. Its barrier also counts from the lowest site.", "doubts": ["Some of these results are doubtful; see the notes after them."], "energies_eV": {"barrier for hopping, in the easiest direction": {"r²SCAN+rVV10": 0.073, "PBEsol": 0.282, "RPBE": 0.077}, "barrier for exchange with a surface atom": {"r²SCAN+rVV10": 0.375, "PBEsol": 0.109, "RPBE": 0.434}, "adsorption energy": {"r²SCAN+rVV10": -3.255, "PBEsol": -3.697, "RPBE": -2.484}}, "agreement_between_methods": ["The barrier for hopping spans 0.209 eV among these 3 methods, or 145% of their mean size.", "The adsorption energy spans 1.213 eV among these 3 methods, or 39% of their mean size.", "Of the easiest hop and exchange, the easiest hop is lower in r²SCAN+rVV10 and RPBE, while exchange is lower in PBEsol.", "They agree on the sign of each energy that more than one of them gives."], "rates_per_second": {"about": "At 25, 100, 250 and 400 °C, for crossing one copy of that saddle from the site that its barrier counts from, by transition-state theory with no tunnelling or recrossing. Every method takes r²SCAN+rVV10's prefactors, which treat the adatom alone, on a held slab, as a quantum harmonic oscillator. The prefactors haven't been checked against measurements, and an error of 0.1 eV in a barrier changes a rate 49-fold at 25 °C and 5.6-fold at 400 °C.", "hopping, in the easiest direction": {"prefactor": "2.5e12, 2.5e12, 2.5e12, 2.5e12 (from vibrations of 3.4, 3.4 and 5.4 THz at the site, and 4.6 and 5.4 THz across the saddle)", "note": "The barrier is under 3 kT from 25 °C in r²SCAN+rVV10 and RPBE. The motion is then no longer by separate hops, and the rate is only a scale.", "r²SCAN+rVV10": "1.5e11, 2.6e11, 5.0e11, 7.2e11", "PBEsol": "4.4e7, 4.0e8, 4.9e9, 2.0e10", "RPBE": "1.3e11, 2.3e11, 4.6e11, 6.7e11", "fastest_over_slowest": "3.4e3, 6.6e2, 1.0e2, 37"}, "exchange with a surface atom": {"prefactor": "2.5e12, 2.5e12, 2.5e12, 2.5e12 (assumed to be that for hopping in the easiest direction, so these rates may be tenfold off or more)", "note": "The barrier is under 3 kT from 250 °C in PBEsol. The motion is then no longer by separate hops, and the rate is only a scale.", "r²SCAN+rVV10": "1.2e6, 2.2e7, 6.2e8, 4.0e9", "PBEsol": "3.7e10, 8.6e10, 2.3e11, 3.9e11", "RPBE": "1.2e5, 3.5e6, 1.7e8, 1.4e9", "fastest_over_slowest": "3.1e5, 2.5e4, 1.4e3, 2.7e2"}}, "routes_in_r²SCAN+rVV10": {"barrier for hopping, in the easiest direction": "Routes of this height span the whole plane. On the corrected potential one of them has 2 moves, of 1.6 and 1.6 Å, and advances by (-2.7, 0.0) Å.", "barrier for exchange with a surface atom": "On the corrected potential the Cu atom that is pushed out ends 3.1 Å from where the adatom was."}, "sites_and_saddles_in_r²SCAN+rVV10": {"lowest site": {"place": "an fcc hollow (above no atom of the second layer)", "nearest_neighbours_A": "1 Cu at 2.35, 2 Cu at 2.36", "height_over_the_clean_slab's_outermost_atom_A": 1.68, "most_displaced_atom_of_the_slab": "Cu, by 0.11 Å", "adatom's_Bader_charge_e": 0.14, "adatom's_Hirshfeld_moment_muB": 2.16, "cell's_moment_muB": 2.19, "change_in_the_work_function_eV": -0.26, "atoms_around_the_adatom_A": "Co 0.00 0.00 0.00; Cu -1.44 0.83 -1.67; Cu 0.01 -1.66 -1.67; Cu 1.44 0.83 -1.67; Cu -2.65 -1.54 -1.65; Cu 0.01 3.07 -1.65; Cu 2.67 -1.54 -1.65; Ru -1.34 -0.78 -3.77; Ru 0.01 1.56 -3.77; Ru 1.35 -0.78 -3.77"}, "saddle of the hop": {"energy_over_the_lowest_site_eV": 0.073, "place": "a bridge", "nearest_neighbours_A": "2 Cu at 2.30, 1 Cu at 2.67, 1 Cu at 2.73", "height_over_the_clean_slab's_outermost_atom_A": 1.67, "most_displaced_atom_of_the_slab": "Cu, by 0.22 Å", "adatom's_Bader_charge_e": 0.13, "adatom's_Hirshfeld_moment_muB": 2.16, "cell's_moment_muB": 2.24, "change_in_the_work_function_eV": -0.22, "adatom's_rough_share_of_the_motion_along_the_path": 0.95, "atoms_around_the_adatom_A": "Co 0.00 0.00 0.00; Cu -1.57 0.03 -1.69; Cu 1.57 0.03 -1.69; Cu 0.00 -2.14 -1.59; Cu 0.00 2.22 -1.59; Ru 0.00 0.81 -3.76; Cu 2.71 -2.31 -1.65; Cu -2.71 -2.31 -1.65; Cu 2.71 2.37 -1.66; Cu -2.71 2.37 -1.66"}, "saddle of the exchange": {"energy_over_the_lowest_site_eV": 0.375, "nearest_neighbours_A": "1 Cu at 2.18, 2 Cu at 2.30, 1 Ru at 2.39", "height_over_the_clean_slab's_outermost_atom_A": 0.22, "most_displaced_atom_of_the_slab": "Cu, by 1.26 Å, with its neighbours 1 Co at 2.18, 1 Cu at 2.21, 1 Cu at 2.22, 2 Ru at 2.59 Å", "adatom's_Bader_charge_e": 0.17, "adatom's_Hirshfeld_moment_muB": 1.95, "cell's_moment_muB": 1.85, "change_in_the_work_function_eV": 0.1, "adatom's_rough_share_of_the_motion_along_the_path": 0.34, "atoms_around_the_adatom_A": "Co 0.00 0.00 0.00; Cu -1.89 -1.08 -0.14; Cu 2.20 -0.63 -0.18; Cu 0.55 2.22 -0.18; Ru 0.56 0.33 -2.30; Cu 0.51 -2.73 -0.19; Cu -2.12 1.82 -0.19; Ru -0.80 -2.01 -2.30; Ru -2.15 0.32 -2.30; Ru 1.90 -2.02 -2.31; Ru -0.81 2.66 -2.31; Cu 3.22 1.87 -0.21; Cu -2.13 -3.28 -0.10; Cu -3.92 -0.19 -0.10; Ru 3.25 0.33 -2.32; Ru 1.90 2.66 -2.33"}, "end of the exchange": {"nearest_neighbours_A": "1 Cu at 2.37, 1 Ru at 2.51, 2 Ru at 2.58, 2 Cu at 2.66, 2 Cu at 2.67, 2 Cu at 2.83", "height_over_the_clean_slab's_outermost_atom_A": -0.07, "most_displaced_atom_of_the_slab": "Cu, by 2.27 Å, with its neighbours 2 Cu at 2.35, 1 Co at 2.37 Å", "place": "in the place of the atom that it pushed out", "adatom's_Bader_charge_e": 0.2, "adatom's_Hirshfeld_moment_muB": 1.96, "cell's_moment_muB": 1.67, "change_in_the_work_function_eV": -0.17, "atoms_around_the_adatom_A": "Co 0.00 0.00 0.00; Cu -1.38 -0.80 1.75; Ru 1.29 0.75 -2.02; Ru -0.06 -1.60 -2.02; Ru -1.42 0.75 -2.02; Cu 1.26 -2.34 0.11; Cu -1.40 2.26 0.11; Cu 1.31 2.32 0.08; Cu 2.67 -0.02 0.08; Cu -2.82 0.00 0.09; Cu -1.41 -2.45 0.08; Ru -0.06 3.08 -2.01; Ru 2.64 -1.59 -2.01; Ru -2.76 -1.59 -2.02; Ru -0.06 -0.03 -4.08"}, "other site 1": {"energy_over_the_lowest_site_eV": 0.013, "place": "an hcp hollow (above an atom of the second layer)", "nearest_neighbours_A": "3 Cu at 2.35", "height_over_the_clean_slab's_outermost_atom_A": 1.64, "most_displaced_atom_of_the_slab": "Cu, by 0.14 Å", "adatom's_Bader_charge_e": 0.14, "adatom's_Hirshfeld_moment_muB": 2.17, "cell's_moment_muB": 2.26, "change_in_the_work_function_eV": -0.23, "atoms_around_the_adatom_A": "Co 0.00 0.00 0.00; Cu 0.00 1.69 -1.63; Cu -1.47 -0.85 -1.63; Cu 1.47 -0.85 -1.63; Cu -2.66 1.53 -1.62; Cu 2.66 1.54 -1.62; Cu 0.00 -3.07 -1.62; Ru 0.00 0.00 -3.73"}}, "in_the_other_searches": {"PBEsol": {"lowest site": {"place": "an hcp hollow (above an atom of the second layer)", "nearest_neighbours_A": "3 Cu at 2.20, 1 Ru at 2.26", "size_of_the_adatom's_moment_muB": 1.0}, "saddle of the easiest hop": {"place": "an hcp hollow (above an atom of the second layer)", "nearest_neighbours_A": "3 Cu at 2.23", "size_of_the_adatom's_moment_muB": 1.94}}}, "clean_surface": {"work_function_eV": {"r²SCAN+rVV10": 4.68, "PBEsol": 4.7, "RPBE": 4.39}, "top_layer's_d_band_centre_from_the_Fermi_level_eV": {"r²SCAN+rVV10": {"Cu": -2.45}}}, "free_atom": {"moment_muB": {"r²SCAN+rVV10": 3.0, "PBEsol": 3.0, "RPBE": 3.0}}, "notes_on_the_results": {"doubts": ["The search met a structure in which the atom has gone beneath the surface, or displaced or reacted with its atoms, and which is 0.70 eV lower in PBEsol. So any barriers are those of a metastable adatom, and the barrier to that structure, which wasn't calculated, may be lower.", "The methods give the adatom unlike spins at its lowest site, with 2.2 μB in r²SCAN+rVV10, 1.0 μB in PBEsol and 2.1 μB in RPBE."]}, "run_times": ["r²SCAN+rVV10 relaxation of a bulk metal in the DFT code (2 atoms): 12 s on 8 vCPUs (AMD EPYC).", "r²SCAN+rVV10 relaxation of a clean slab (64 atoms): 376 s on 16 vCPUs (AMD EPYC).", "search for sites and paths on the learned potential PET-OMat-S v1.0.0 (65 atoms): 159 s on 8 vCPUs (AMD EPYC).", "r²SCAN+rVV10 single points that steer the search in the DFT code, 7 runs (65 atoms): 150 to 472 s each on 16 vCPUs (AMD EPYC, Intel Xeon, Intel Xeon 6975P-C).", "search for sites and paths on the learned potential PET-OMat-S v1.0.0, corrected to the DFT points so far, 19 runs (65 atoms): 111 to 426 s each on 8 vCPUs (AMD EPYC, Intel Xeon).", "r²SCAN+rVV10 points that settle a minimum, and its search for lower states, in the DFT code, 4 runs (65 atoms): 417 to 823 s each on 16 vCPUs (AMD EPYC, Intel Xeon, Intel Xeon 6975P-C).", "r²SCAN+rVV10 points that settle a saddle, and its search for lower states, in the DFT code, 3 runs (65 atoms): 1,127 to 2,325 s each on 16 vCPUs (AMD EPYC, AMD EPYC 9755, Intel Xeon).", "r²SCAN+rVV10 single point of a clean slab, with the search for lower states, in the DFT code (64 atoms): 917 s on 16 vCPUs (Intel Xeon 6975P-C).", "r²SCAN+rVV10 states of a free atom in the DFT code (1 atoms): 152 s on 8 vCPUs (AMD EPYC).", "r²SCAN+rVV10 single points for the adatom's vibrations in the DFT code, 2 runs (65 atoms): 962 to 1,080 s each on 16 vCPUs (AMD EPYC, Intel Xeon).", "PBEsol relaxation of a bulk metal in the DFT code (2 atoms): 8 s on 8 vCPUs (AMD EPYC).", "PBEsol relaxation of a clean slab, 2 runs (64 atoms): 15 to 190 s each on 16 vCPUs (AMD EPYC).", "PBEsol single point of a clean slab, with the search for lower states, in the DFT code (64 atoms): 226 s on 16 vCPUs (AMD EPYC).", "PBEsol states of a free atom in the DFT code (1 atoms): 26 s on 8 vCPUs (AMD EPYC).", "PBEsol points that settle a minimum, and its search for lower states, in the DFT code, 4 runs (65 atoms): 210 to 308 s each on 16 vCPUs (AMD EPYC, Intel Xeon, Intel Xeon 6975P-C).", "PBEsol points that settle a saddle, and its search for lower states, in the DFT code, 3 runs (65 atoms): 422 to 643 s each on 16 vCPUs (Intel Xeon, Intel Xeon 6975P-C).", "PBEsol single points that steer the search in the DFT code, 2 runs (65 atoms): 119 s each on 16 vCPUs (AMD EPYC).", "PBEsol single points that steer the search in the DFT code, 5 runs (65 atoms): 11 to 19 s each on one H100.", "PBEsol points that settle a minimum, and its search for lower states, in the DFT code, 5 runs (65 atoms): 27 to 43 s each on one H100.", "PBEsol points that settle a saddle, and its search for lower states, in the DFT code, 3 runs (65 atoms): 33 to 54 s each on one H100.", "RPBE relaxation of a bulk metal in the DFT code (2 atoms): 8 s on 8 vCPUs (AMD EPYC).", "RPBE relaxation of a clean slab, 2 runs (64 atoms): 28 to 202 s each on 16 vCPUs (AMD EPYC).", "RPBE single point of a clean slab, with the search for lower states, in the DFT code (64 atoms): 205 s on 16 vCPUs (AMD EPYC).", "RPBE states of a free atom in the DFT code (1 atoms): 30 s on 8 vCPUs (AMD EPYC).", "RPBE points that settle a minimum, and its search for lower states, in the DFT code, 2 runs (65 atoms): 233 to 453 s each on 16 vCPUs (AMD EPYC, Intel Xeon).", "RPBE points that settle a saddle, and its search for lower states, in the DFT code, 2 runs (65 atoms): 313 to 1,792 s each on 16 vCPUs (AMD EPYC, Intel Xeon).", "RPBE points that settle a saddle, and its search for lower states, in the DFT code (65 atoms): 46 s on one H100.", "r²SCAN+rVV10 points that settle a minimum, and its search for lower states, in the DFT code (65 atoms): 43 s on one H100.", "RPBE points that settle a minimum, and its search for lower states, in the DFT code (65 atoms): 30 s on one H100."]}